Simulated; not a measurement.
{"formula": "PrNi", "space_group": "Cmcm", "property": "relaxed structure and ground state", "method": {"name": "BLYP", "program": "our DFT code", "in_general": "The crystal is relaxed with density functional theory in our DFT code, a plane-wave PAW code, using BLYP, a GGA functional, with spin. DFT starts from a learned potential's guess (PET-MAD or PET-OMat) where that lies near the starting structure, and from the starting structure too where the guess goes far. A few collinear magnetic orders are tried wherever a moment survives, and the relaxation keeps the starting symmetry unless such an order lowers it. All this is at 0 K, for perfectly ordered crystals, without zero-point energy, spin–orbit coupling, a Hubbard U or long-range dispersion forces.", "caveats": ["Holding 4f in the core can leave false steps in formation energy against La and Lu, which keep it in the valence. We haven't measured them in BLYP. A frozen 4f shell overstates the lanthanides' contraction. In our r²SCAN tests against measured cells, insulators' volumes were typically 2% too large with Pr or Nd and 1 to 2% too small with Dy to Tm, against 0.5% too large with Y, La or Lu.", "Our PAW files hold the 4f electrons of Pr in the core, as those of a trivalent ion, so its 4f moments and levels are left out unless a method treats that shell by name."]}, "notes": ["Pr is calculated as trivalent, with its 4f electrons held in the core, so their moment and levels are left out. Its PAW file is pslibrary's, regenerated by Quantum ESPRESSO 7.5's atomic code with an added f projector that was set by agreement with VASP.", "Holding 4f in the core can leave false steps in formation energy against La and Lu, which keep it in the valence. We haven't measured them in BLYP. A frozen 4f shell overstates the lanthanides' contraction. In our r²SCAN tests against measured cells, insulators' volumes were typically 2% too large with Pr or Nd and 1 to 2% too small with Dy to Tm, against 0.5% too large with Y, La or Lu."], "structure": {"cell": {"a": 3.946, "b": 10.899, "c": 4.425}, "sites": [["Pr", "4c", 0, 0.1363, 0.25], ["Ni", "4c", 0, 0.4261, 0.25]], "relaxed_in": "BLYP", "starting_structure": "a measured one from the Crystallography Open Database", "before_relaxation": {"space_group": "Cmcm", "cell": {"a": 3.831, "b": 10.543, "c": 4.369}, "sites": [["Pr", "4c", 0, 0.1382, 0.25], ["Ni", "4c", 0, 0.4276, 0.25]]}}, "values": {"volume_Å3_per_atom": 23.79, "density_g_per_cm3": 6.97, "formation_energy_eV_per_atom": -0.407, "band_gap_eV": 0.0, "magnetic_order_without_4f_moments": "none"}, "measured": ["Measured at an unlisted temperature: a = 3.831 Å, b = 10.543 Å and c = 4.369 Å (Physical Review B 68, 134452, 2003; COD 1534001). The relaxed volume is 7.8% larger. In the measured cell, the relaxed fractional coordinates put every atom within 0.02 Å of its measured place."], "notes_on_the_results": {"notes": ["Relaxed PrNi: space group Cmcm, 4 atoms in the primitive cell, 23.79 Å³ per atom, 6.97 g/cm³", "Neighbours: Pr has 7 Ni (2 at 3.02, 4 at 3.04 and 1 at 3.16 Å) and 8 Pr (2 at 3.71, 4 at 3.86 and 2 at 3.95 Å). Ni has 2 Ni at 2.74 Å (108° apart) and 7 Pr (2 at 3.02, 4 at 3.04 and 1 at 3.16 Å).", "Formation energy: −0.407 eV per atom, from double hcp Pr (space group P6_3/mmc) and ferromagnetic fcc Ni (space group Fm-3m).", "Magnetism: no moments. No lower state came from starting with parallel or opposed spins. Pr's 4f moment is left out, since its 4f electrons are held in the core.", "Band gap (BLYP): none, so it is a metal. The density of states at the Fermi level, averaged over about 0.1 eV, is 0.82 per eV per atom."]}, "run_times": {"this_calculation": ["Our DFT code, BLYP single point, 16 runs: from 2 s (4 atoms, 320 k-points, light settings) to 14 s (4 atoms, 320 k-points, spin-polarised, light settings) on 4 vCPUs (AMD EPYC), summing to 2.3 min.", "Our DFT code, BLYP relaxation (4 atoms, 480 k-points, 7 steps): 19 s on 4 vCPUs (AMD EPYC).", "Our DFT code, BLYP relaxation (4 atoms, 2,160 k-points, 8 steps): 23 s on 16 vCPUs (AMD EPYC).", "Our DFT code, BLYP single point with band energies (4 atoms, 480 k-points, bands at 358 k-points): 9 s on 4 vCPUs (AMD EPYC).", "Together these used 17 vCPU-minutes."]}}